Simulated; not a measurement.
{"formula": "SeO2", "space_group": "P4_2/mbc", "property": "relaxed structure and ground state", "method": {"name": "rVV10", "program": "VASP 6.6.1", "in_general": "The crystal is relaxed with density functional theory in VASP, a plane-wave PAW code, using rVV10, a nonlocal van der Waals functional, with spin. DFT starts from a learned potential's guess (PET-MAD or PET-OMat) where that lies near the starting structure, and from the starting structure too where the guess goes far. A few collinear magnetic orders are tried wherever a moment survives, and the relaxation keeps the starting symmetry unless such an order lowers it. All this is at 0 K, for perfectly ordered crystals, without zero-point energy, spin–orbit coupling or a Hubbard U. VASP gives the energies, forces and stresses, and our own optimiser moves the atoms and the cell, with the stress corrected for the finite cutoff."}, "values": {"volume_Å3_per_atom": 15.17, "density_g_per_cm3": 4.05, "formation_energy_eV_per_atom": -0.762, "band_gap_eV": 3.09, "least_direct_gap_eV": 3.38, "magnetic_order": "none"}, "structure": {"cell": {"a": 8.378, "c": 5.186}, "sites": [["Se", "8h", 0.1304, 0.2109, 0], ["O", "8g", 0.3691, 0.8691, 0.25], ["O", "8h", 0.0654, 0.827, 0]], "relaxed_in": "rVV10", "starting_structure": "a measured one from the Crystallography Open Database", "before_relaxation": {"space_group": "P4_2/mbc", "cell": {"a": 8.362, "c": 5.061}, "sites": [["Se", "8h", 0.1337, 0.2102, 0], ["O", "8g", 0.362, 0.862, 0.25], ["O", "8h", 0.0571, 0.8249, 0]]}}, "measured": ["Measured at 286 K: a = 8.362 Å and c = 5.061 Å (Ståhl et al., Zeitschrift für Kristallographie 202, 99, 1992; COD 9008418). The relaxed volume is 2.9% larger. In the measured cell, the relaxed fractional coordinates put every atom within 0.09 Å of its measured place."], "notes_on_the_results": {"notes": ["Relaxed SeO₂: space group P4_2/mbc, 24 atoms in the primitive cell, 15.17 Å³ per atom, 4.05 g/cm³", "Neighbours: Se has 3 O (1 at 1.67 and 2 at 1.85 Å) [SeO₃ trigonal pyramid]. O1 has 2 Se at 1.85 Å (119° apart). O2 has 1 Se at 1.67 Å.", "The strongest bonds, judged by their lengths, form chains, and the shortest contact between those is Se–O at 2.73 Å.", "Formation energy: −0.762 eV per atom, from trigonal Se (space group P3_121) and O₂ molecules.", "Magnetism: no moments survive from a start with parallel spins.", "Band gap (rVV10): 3.09 eV, indirect, from Z to M. The least direct gap is 3.38 eV, at M."]}, "run_times": {"this_calculation": ["VASP, rVV10 single point (24 atoms, 16 k-points, spin-polarised, light settings): 2.8 min on 32 vCPUs (AMD EPYC).", "The learned potential PET-OMat, finite-difference Hessian to precondition DFT's relaxation, 2 runs (24 atoms): 11 to 12 s each on 4 vCPUs (AMD EPYC).", "VASP, rVV10 relaxation, 2 runs (24 atoms): 2.6 min (54 k-points, 3 steps) and 3.4 min (16 k-points, 5 steps) on 32 vCPUs.", "VASP, rVV10 single point with band energies (24 atoms, 24 k-points, bands at 46 k-points): 2.8 min on 32 vCPUs (Intel Xeon).", "Together these used 6.2 vCPU-hours."]}}